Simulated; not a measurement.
{"material": "amorphous Nb₀.₅Ti₀.₅O₁.₃₇N₀.₅₉ on GaN", "family": "amorphous insulators on GaN and silicon carbide", "design": {"channel": "GaN", "host": "Ti", "guest": "Nb", "share": 0.5, "nitrogen": 0.3}, "what": "one cell of amorphous Nb₀.₅Ti₀.₅O₁.₃₇N₀.₅₉", "formula": "Nb18Ti18N22O48", "method": "Quenched from the melt with the learned potential PET-MAD, which also gave the vibrations, and relaxed with its cell in r²SCAN (our DFT code). The gap with vibrations is from one snapshot, so its difference from the gap at rest is noisy. A gap is at Γ. It passes over one filled level for every 20 anions, and up to as many empty ones that are spread over fewer than ten atoms. The optical permittivity is from r²SCAN in VASP.", "check_against_measurements": {"summary": "Barriers for holes were compared with 18 photoemission values from three groups, mostly of simple oxides on GaN. A change of insulator within one group's values was 0.63 eV off, against 1.03 eV for predicting no change, but among the metal oxides alone it was hardly better than predicting no change. Barriers for electrons failed the same check (1.6 eV off, no better than no change), and oxynitrides, the interface's own dipole and the other properties are unchecked.", "properties": {"barrier for holes": {"bar": "missed, with an error in a change of 0.63 eV, where 0.5 was allowed and predicting no change gives 1.03", "least_change_taken_as_resolved": "0.65 eV"}}, "failed": {"barrier for electrons": "an error in a change of 1.63 eV, against a bar of 0.50 and 1.60 for predicting no change"}}, "known_limit": "Against 12 measured cases on GaN and SiC, ten of this method's conduction edges were within about 0.8 eV, as often high as low. MgO's was about 3 eV too low, and that of an oxide of Al and Ti 1.5 eV too high. So a change in the barrier for electrons between insulators was no better than predicting none.", "caveats": ["By our own rule, a cell is partly crystallised if its cations' strongest Bragg peak is over half a perfect crystal's. Glassy ones have 0.15 to 0.4 of it, and some lie between.", "The hybrid's gaps of these glasses can miss those of real films by about 2 eV either way. Silica's is 9.9 eV against a measured 8.9 (Afanas'ev and Stesmans, 2000), and MgO's barriers on GaN are 2.3 eV for holes and 0.1 for electrons, against a measured 1.2 and 2.8 (Supardan and colleagues, 2019)."], "quench_ps": 15.0, "partly_crystallised": false, "density_g_cm3": 4.337, "optical_permittivity_zz": 6.944, "gap_ev": {"r2scan": 2.453, "hse06": 3.28, "dielectric_dependent_pbe0": 3.216, "dielectric_dependent_pbe0_with_vibrations": 3.056}, "cations": {"Nb": {"anions_around": 5.889, "median_bond_angstrom": 2.028}, "Ti": {"anions_around": 5.667, "median_bond_angstrom": 1.975}}, "largest_force_left_ev_angstrom": 0.04, "structure_from_learned_potential": {"lattice_angstrom": [[11.166, 0.0, 0.0], [0.0, 11.166, 0.0], [0.0, 0.0, 11.166]], "sites_fractional": [["O", 0.1314, 0.0451, 0.8497], ["Nb", 0.9384, 0.7039, 0.5868], ["Ti", 0.3912, 0.1871, 0.3638], ["Ti", 0.074, 0.192, 0.4893], ["Nb", 0.2808, 0.3701, 0.1291], ["Nb", 0.5148, 0.4012, 0.9012], ["O", 0.0779, 0.2923, 0.7632], ["O", 0.7022, 0.9574, 0.3593], ["O", 0.9583, 0.8853, 0.2518], ["N", 0.3242, 0.2034, 0.2079], ["O", 0.9217, 0.8601, 0.4987], ["O", 0.9368, 0.2674, 0.5702], ["O", 0.8059, 0.3664, 0.7242], ["Ti", 0.236, 0.0723, 0.154], ["N", 0.9572, 0.4806, 0.8459], ["Ti", 0.7287, 0.1456, 0.9282], ["Nb", 0.2912, 0.6421, 0.8648], ["Ti", 0.7338, 0.6426, 0.3912], ["Nb", 0.5442, 0.9362, 0.7556], ["Nb", 0.6185, 0.3738, 0.3752], ["O", 0.1343, 0.7456, 0.2811], ["O", 0.7579, 0.9277, 0.1166], ["O", 0.4289, 0.3538, 0.0381], ["N", 0.5758, 0.51, 0.2431], ["N", 0.0563, 0.5363, 0.2644], ["Nb", 0.2719, 0.7259, 0.5441], ["Ti", 0.2394, 0.5979, 0.2642], ["N", 0.832, 0.1103, 0.2448], ["O", 0.1022, 0.4019, 0.4949], ["Ti", 0.2438, 0.9354, 0.8837], ["N", 0.6035, 0.5441, 0.4693], ["O", 0.2675, 0.4209, 0.2938], ["O", 0.8584, 0.1404, 0.7721], ["O", 0.8033, 0.0882, 0.5279], ["O", 0.0962, 0.0981, 0.617], ["Ti", 0.4732, 0.6465, 0.3848], ["N", 0.2846, 0.546, 0.105], ["Ti", 0.0331, 0.1405, 0.76], ["Ti", 0.9841, 0.7626, 0.9147], ["N", 0.3834, 0.6956, 0.2464], ["O", 0.9615, 0.3157, 0.3064], ["O", 0.3346, 0.7645, 0.9818], ["N", 0.4284, 0.7796, 0.4895], ["Ti", 0.7743, 0.2076, 0.6373], ["Ti", 0.0376, 0.4911, 0.9906], ["O", 0.7444, 0.5777, 0.7819], ["N", 0.0045, 0.6533, 0.0465], ["O", 0.9416, 0.7448, 0.7456], ["N", 0.6287, 0.1383, 0.0601], ["Ti", 0.1201, 0.9073, 0.3566], ["O", 0.7855, 0.6637, 0.2025], ["O", 0.2418, 0.2252, 0.4489], ["O", 0.7922, 0.4771, 0.348], ["N", 0.304, 0.5814, 0.446], ["O", 0.1726, 0.5335, 0.8846], ["N", 0.6681, 0.5125, 0.9871], ["O", 0.1323, 0.3531, 0.0576], ["Nb", 0.8692, 0.9961, 0.4096], ["O", 0.4339, 0.0409, 0.4234], ["Nb", 0.9671, 0.4726, 0.3942], ["Ti", 0.9865, 0.6833, 0.2227], ["O", 0.9145, 0.657, 0.3888], ["O", 0.2927, 0.0024, 0.0217], ["O", 0.8005, 0.7512, 0.9355], ["Nb", 0.5063, 0.3187, 0.6396], ["N", 0.6119, 0.7534, 0.3465], ["O", 0.0995, 0.6705, 0.5623], ["N", 0.9071, 0.52, 0.5766], ["O", 0.3765, 0.9555, 0.7827], ["O", 0.2428, 0.9647, 0.2735], ["O", 0.4449, 0.2832, 0.8049], ["Nb", 0.6457, 0.8195, 0.1815], ["Ti", 0.4129, 0.6624, 0.0866], ["Nb", 0.7165, 0.5037, 0.1566], ["O", 0.6517, 0.0133, 0.8544], ["O", 0.7536, 0.6834, 0.5565], ["N", 0.5769, 0.7281, 0.0585], ["O", 0.9675, 0.9083, 0.987], ["O", 0.0713, 0.0925, 0.1382], ["N", 0.6899, 0.3411, 0.5285], ["N", 0.5963, 0.9388, 0.5965], ["O", 0.1944, 0.8716, 0.4947], ["O", 0.5665, 0.2045, 0.3137], ["N", 0.4386, 0.5605, 0.9034], ["Nb", 0.5417, 0.9093, 0.444], ["Nb", 0.6512, 0.0895, 0.2108], ["Nb", 0.2793, 0.4064, 0.4854], ["Ti", 0.8776, 0.2655, 0.1766], ["N", 0.033, 0.0619, 0.3942], ["O", 0.3307, 0.395, 0.6385], ["O", 0.8796, 0.4103, 0.056], ["O", 0.5373, 0.9483, 0.208], ["N", 0.4512, 0.335, 0.4528], ["O", 0.6127, 0.1823, 0.673], ["Nb", 0.7103, 0.5077, 0.6144], ["Nb", 0.9279, 0.0038, 0.1205], ["N", 0.5709, 0.4509, 0.7149], ["O", 0.8722, 0.1511, 0.0216], ["Nb", 0.6614, 0.6799, 0.9048], ["O", 0.1471, 0.7938, 0.8659], ["Ti", 0.7982, 0.439, 0.8869], ["Ti", 0.9686, 0.4008, 0.6868], ["O", 0.6827, 0.3028, 0.9006], ["O", 0.5693, 0.775, 0.7944], ["O", 0.312, 0.6903, 0.7031], ["O", 0.7273, 0.3274, 0.21]]}, "structure_after_r2scan": {"lattice_angstrom": [[11.076, 0.369, 0.061], [0.369, 11.169, 0.291], [0.061, 0.291, 11.191]], "sites_fractional": [["O", 0.098, 0.0004, 0.837], ["Nb", 0.9315, 0.708, 0.5982], ["Ti", 0.3905, 0.1927, 0.3552], ["Ti", 0.0805, 0.1859, 0.4753], ["Nb", 0.302, 0.381, 0.1353], ["Nb", 0.5261, 0.4127, 0.9072], ["O", 0.0837, 0.2616, 0.7713], ["O", 0.6893, 0.9671, 0.3613], ["O", 0.9483, 0.8895, 0.2689], ["N", 0.3209, 0.2048, 0.2027], ["O", 0.8948, 0.8686, 0.5178], ["O", 0.9546, 0.2563, 0.5794], ["O", 0.8197, 0.3589, 0.7261], ["Ti", 0.2044, 0.1221, 0.1225], ["N", 0.9664, 0.4536, 0.8569], ["Ti", 0.689, 0.1377, 0.8974], ["Nb", 0.2764, 0.6384, 0.87], ["Ti", 0.7397, 0.6475, 0.3911], ["Nb", 0.5216, 0.92, 0.7505], ["Nb", 0.6174, 0.3733, 0.3805], ["O", 0.1361, 0.7523, 0.2487], ["O", 0.754, 0.9255, 0.1233], ["O", 0.4531, 0.3682, 0.0572], ["N", 0.5898, 0.51, 0.2501], ["N", 0.0681, 0.542, 0.2797], ["Nb", 0.2671, 0.7254, 0.5434], ["Ti", 0.2466, 0.6074, 0.2582], ["N", 0.8211, 0.1102, 0.2294], ["O", 0.1115, 0.4117, 0.523], ["Ti", 0.2367, 0.926, 0.8952], ["N", 0.6077, 0.5468, 0.4693], ["O", 0.3003, 0.4286, 0.2969], ["O", 0.8662, 0.1075, 0.7426], ["O", 0.7914, 0.117, 0.4976], ["O", 0.1265, 0.0866, 0.6002], ["Ti", 0.4762, 0.6523, 0.3887], ["N", 0.275, 0.5608, 0.0982], ["Ti", 0.0367, 0.1182, 0.7333], ["Ti", 0.9798, 0.7488, 0.9313], ["N", 0.3912, 0.6921, 0.2407], ["O", 0.9868, 0.3105, 0.3397], ["O", 0.332, 0.784, 0.9788], ["N", 0.4289, 0.7796, 0.4934], ["Ti", 0.7885, 0.2051, 0.6286], ["Ti", 0.0481, 0.4677, 0.9975], ["O", 0.7512, 0.573, 0.7845], ["N", 0.9976, 0.6253, 0.0502], ["O", 0.9442, 0.7347, 0.7556], ["N", 0.6122, 0.1402, 0.0444], ["Ti", 0.1136, 0.9149, 0.3267], ["O", 0.7855, 0.6671, 0.2061], ["O", 0.2436, 0.2384, 0.4414], ["O", 0.8098, 0.4823, 0.3601], ["N", 0.3065, 0.587, 0.4491], ["O", 0.1807, 0.5139, 0.8813], ["N", 0.6879, 0.5153, 0.9971], ["O", 0.1599, 0.3345, 0.0628], ["Nb", 0.8604, 0.9964, 0.4024], ["O", 0.4151, 0.0381, 0.4046], ["Nb", 0.9779, 0.4823, 0.4109], ["Ti", 0.9864, 0.6897, 0.2223], ["O", 0.9169, 0.6675, 0.3924], ["O", 0.264, 0.0453, 0.9959], ["O", 0.7993, 0.7601, 0.934], ["Nb", 0.5196, 0.3272, 0.6513], ["N", 0.6103, 0.7598, 0.346], ["O", 0.0954, 0.6811, 0.5623], ["N", 0.9133, 0.5219, 0.589], ["O", 0.3511, 0.9443, 0.777], ["O", 0.2087, 0.9905, 0.2229], ["O", 0.4559, 0.2976, 0.8234], ["Nb", 0.6378, 0.8209, 0.1776], ["Ti", 0.4154, 0.6739, 0.0756], ["Nb", 0.7346, 0.4986, 0.1674], ["O", 0.6122, 0.9991, 0.8529], ["O", 0.7488, 0.6827, 0.5569], ["N", 0.5756, 0.738, 0.0513], ["O", 0.9866, 0.8703, 0.0375], ["O", 0.024, 0.14, 0.1243], ["N", 0.6874, 0.3469, 0.5408], ["N", 0.5745, 0.9565, 0.5949], ["O", 0.195, 0.8657, 0.4611], ["O", 0.5588, 0.2144, 0.2984], ["N", 0.4432, 0.5746, 0.9164], ["Nb", 0.5339, 0.9122, 0.4441], ["Nb", 0.6396, 0.0935, 0.1991], ["Nb", 0.2872, 0.4091, 0.4912], ["Ti", 0.9093, 0.2598, 0.209], ["N", 0.0245, 0.0611, 0.3893], ["O", 0.3386, 0.3945, 0.6446], ["O", 0.9047, 0.3885, 0.0891], ["O", 0.5299, 0.9552, 0.1998], ["N", 0.4617, 0.329, 0.464], ["O", 0.6362, 0.1951, 0.7144], ["Nb", 0.716, 0.5092, 0.6173], ["Nb", 0.9089, 0.011, 0.1], ["N", 0.5712, 0.4641, 0.7174], ["O", 0.8407, 0.0889, 0.967], ["Nb", 0.667, 0.6809, 0.9093], ["O", 0.1447, 0.7706, 0.8824], ["Ti", 0.8031, 0.4337, 0.882], ["Ti", 0.9864, 0.387, 0.6943], ["O", 0.6888, 0.3106, 0.9086], ["O", 0.5722, 0.7591, 0.7804], ["O", 0.3033, 0.6855, 0.7076], ["O", 0.744, 0.3293, 0.2396]]}, "run_times": ["r²SCAN and HSE06 on the channel's crystal in our DFT code (4 atoms): 11 s on 16 vCPUs (Intel Xeon).", "melt, quench and vibrations of the glass with PET-MAD, 6 runs (106 atoms): 2,206 to 2,935 s each on 4 vCPUs (AMD EPYC).", "r²SCAN relaxation of the glass in our DFT code, with no result: 943 s on 16 vCPUs (Intel Xeon).", "r²SCAN relaxation of the glass in our DFT code, 5 runs (106 atoms): 494 to 1,170 s each on 16 vCPUs (Intel Xeon).", "levels of the glass in our DFT code, once with HSE06 and twice with dielectric-dependent PBE0, 5 runs (106 atoms): 465 to 590 s each on 16 vCPUs (Intel Xeon).", "melt and quench of the insulator on the channel with PET-MAD, 10 runs (288 atoms): 866 to 2,618 s each on 16 vCPUs (AMD EPYC, Intel Xeon).", "r²SCAN relaxation of the stack in our DFT code, 10 runs (378 atoms): 513 to 1,168 s each on 16 vCPUs (Intel Xeon)."]}